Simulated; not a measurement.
{"formula": "CsVBr3", "space_group": "P6_3/mmc", "property": "electronic permittivity and Born charges", "method": {"name": "HSE06 perturbation theory, with the ions held, on the structure from r²SCAN+U+rVV10 (U = 1 eV on V), in its magnetic order and averaged over that order's domains", "program": "dft", "known_error": "In our tests of HSE06 on 15 magnetic insulators, beside four in which it gave no value or didn't finish, the electronic permittivity was typically 6% from the measured one, and no crystal's mean error was much over 10%, except in two compounds of Eu, whose values were 20 and 51% too high."}, "notes": ["The indices and the reflectance, at normal incidence, hold well below the gap and above the vibrations, and the polarisability is by Clausius and Mossotti's relation. A single permittivity is a mean over directions, and the single index and the reflectance follow from the mean electronic permittivity. The principal indices are listed lowest first, and the birefringence is their spread.", "Tensors have x along a and y in the plane of a and b, and a Born tensor is that of the atom at its site's listed position, with a row for each direction of the field.", "The structure's stability wasn't tested in HSE06.", "The remaining notes are on the crystal's structure and ground state.", "In our tests on five chlorides and bromides, the gap in r²SCAN with a U was up to 1.5 eV too narrow.", "r²SCAN+U+rVV10 can choose the wrong magnetic order, or give one to a crystal that really has none."], "caution": "Some of these results are doubtful; see the notes after them.", "structure": {"cell": {"a": 7.534, "c": 6.305}, "sites": [["Cs", "2c", "1/3", "2/3", 0.25], ["V", "2a", 0, 0, 0], ["Br", "6h", 0.8374, 0.6748, 0.25]], "relaxed_in": "r²SCAN+U+rVV10 (U = 1 eV on V)", "starting_structure": "a measured one from the Crystallography Open Database"}, "values": {"electronic_permittivity": 3.3, "refractive_index": 1.82, "principal_refractive_indices": [1.785, 1.785, 1.875], "birefringence": 0.09, "reflectance_below_the_gap": 0.084, "electronic_polarisability_Å3_per_formula_unit": 16.0, "electronic_permittivity_tensor": [[3.19, 0, 0], [0, 3.19, 0], [0, 0, 3.52]], "born_charges_e": [{"site": "Cs", "mean": 1.42, "tensor": [[1.48, 0, 0], [0, 1.48, 0], [0, 0, 1.31]]}, {"site": "V", "mean": 1.58, "tensor": [[1.32, 0, 0], [0, 1.32, 0], [0, 0, 2.09]]}, {"site": "Br", "mean": -1.0, "tensor": [[-0.64, 0, 0], [0, -1.23, 0], [0, 0, -1.13]]}]}, "ground_state": {"method": "r²SCAN+U+rVV10", "program": "dft", "energy_above_hull_meV_per_atom": 0, "magnetic_order": "antiferromagnetic"}, "notes_on_the_results": {"notes": ["Those differ slightly, which adds to the error of any difference between the runs, and can by itself fail a check.", "The field's k-mesh was a little too coarse. So HSE06's response is corrected by half of the change that PBEsol+U shows from that mesh to a converged one, since HSE06's electronic permittivity changed by about that share in our tests. Uncorrected, the mean electronic permittivity is 3.25."]}, "run_times": {"this_property": ["HSE06 single point (20 atoms, 4 k-points, spin-polarised): 21 s on 16 vCPUs (AMD EPYC).", "HSE06 DFPT permittivity and Born charges with their ground state (20 atoms, 4 k-points, spin-polarised): 12 min on 32 vCPUs (AMD EPYC).", "PBEsol+U single point (20 atoms, 18 k-points, spin-polarised): 16 s on 4 vCPUs (AMD EPYC).", "PBEsol+U single point (20 atoms, 64 k-points, spin-polarised): 13 s on 16 vCPUs (AMD EPYC).", "PBEsol+U single point with band energies, 2 runs (20 atoms, 64 k-points, spin-polarised): 19 s (bands at 35 k-points) and 25 s (bands at 48 k-points) on 16 vCPUs (AMD EPYC).", "PBEsol+U DFPT permittivity and Born charges with their ground state (20 atoms, 4 k-points, spin-polarised): 40 s on 16 vCPUs (AMD EPYC).", "PBEsol+U DFPT permittivity and Born charges with their ground state (20 atoms, 24 k-points, further k-points of its own for the field's response, spin-polarised): 39 s on 16 vCPUs (AMD EPYC).", "Together these used 7.0 vCPU-hours."]}}